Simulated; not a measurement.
{"material": "amorphous SiO₂/largely crystalline HfO₂ with an oxide layer of 75% Ba and 25% La", "family": "dipole layers between amorphous silica and largely crystalline hafnia", "design": {"dopant": "Ba", "codopant": "La", "share": 25}, "added_cations_1e14_per_cm2": {"Ba": 5.44, "La": 1.81}, "method": "Learned potentials made this structure. NEP89 quenched the two films, and PET-MAD relaxed them, and then, with every mass set to 25 u, melted the middle of the stack at 5000 K, held it at 3200 K for 4.5 ps, cooled it to 1400 K in 9 ps and then to 100 K, and relaxed it. r²SCAN at 500 eV (PAW, Γ point, dipole correction) then relaxed it for up to 12 steps, towards 0.12 eV/Å. Atoms tagged 0 stayed where the potentials put them, and those tagged 2 moved as one body. The undoped stacks' and crystalline oxides' values were calculated beforehand in the DFT code, with the same PAW files. A threshold shift is the vacuum step of a blank, which is the same stack with a layer of HfO₂, less this stack's.", "check_against_measurements": "This method missed its check: for six elements, differences between mean shifts were 0.32 V off, where 0.25 was allowed and predicting no change gives 0.44. That supports a large change's direction, and not its size. The other quantities are unchecked. No measured shift was compared for Ba.", "limits": "There is no silicon channel, gate metal or fixed charge, and the layer was put at the interface by hand. The potentials have no explicit long-range electrostatics. PET-MAD's energies favour large dipoles more than r²SCAN's do, so it probably exaggerates differences between layers. The slab's free faces can set its gap. The melt's height is fixed by an assumed volume for each oxide, which the added thickness mostly repeats.", "note": "This is one small glass. Its step scatters from glass to glass by 0.6 to 1.2 V, depending on the layer, so only the mean of many is a prediction. A state's shares are as the DFT code divides it among the atoms, and another division would give other shares.", "zero_of_the_shifts": "The blank only adds HfO₂ to HfO₂, which should shift nothing, yet its vacuum step lies 0.26 ± 0.05 V from that of the stack with no layer, for an unknown cause. So the zero of these shifts is unsure by about that much, and those from the blank were mostly more negative than the measured ones.", "threshold_shift_of_all_cells_V": {"mean": -1.266, "standard_error": 0.076, "cells": 128, "mean_from_the_stack_with_no_layer": -1.001}, "r2SCAN": {"vacuum_step_hafnia_less_silica_eV": -0.019, "slab_gap_eV": 3.97, "highest_filled_state_shares": {"O": 0.92, "Si": 0.0, "Hf": 0.04, "La": 0.0, "Ba": 0.04}, "lowest_empty_state_shares": {"O": 0.67, "Si": 0.2, "Hf": 0.02, "La": 0.02, "Ba": 0.09}, "threshold_shift_V": -1.333, "largest_force_left_eV_per_angstrom": 0.114, "dopants": {"Ba": {"effective_coordination_number": 4.89, "oxygen_bond_angstrom": 2.648, "share_of_its_oxygens_on_Si": 0.52, "share_of_its_oxygens_on_Hf": 0.61}, "La": {"effective_coordination_number": 5.47, "oxygen_bond_angstrom": 2.449, "share_of_its_oxygens_on_Si": 0.46, "share_of_its_oxygens_on_Hf": 0.77}}, "Si_O_Si_bridges": 42, "oxygens_on_one_Si": 12, "O_O_bonds": 0}, "structure_from_the_learned_potentials": {"cell_angstrom": [10.5, 10.5, 29.0], "elements": "O O O O Si O O Si O Si O Si O O O O O Si Si O O Si Si Si O Si O O O Si O O O Si Si O O O Si O Si O O Si O Si O O Si O O O O O Si O O O O O O Si O Si Si O O O Si O O Si O O Hf O O O O O Hf O Hf Hf O O O Hf Hf O Hf Hf O O Hf Hf O O O O O O O O O Hf O O Hf Hf O O O O O O O Hf O O O Hf Hf Hf O Hf Hf O O O Hf O O O Hf O O O Hf O Hf O Hf O La Ba O O Ba Ba Ba O O Ba O Ba La O O O O", "tags": "11101010110011101010101001111111010100000111000000000001100111001111000111221212221211212222211111112212122121221211212111211122221221122111212211111111111111111", "positions_angstrom": [[6.816, 3.57, 15.57], [7.761, 8.206, 9.546], [10.177, 2.632, 12.105], [5.884, 2.443, 5.303], [3.512, 2.488, 10.971], [0.564, 1.267, 5.218], [7.117, 10.135, 11.25], [8.22, 1.629, 8.103], [8.925, 6.011, 9.06], [4.099, 5.2, 10.355], [4.979, 0.571, 7.068], [3.121, 4.092, 7.485], [3.736, 1.459, 12.155], [0.632, 8.789, 9.789], [1.399, 8.762, 12.392], [8.508, 2.124, 5.063], [9.321, 8.969, 11.66], [9.2, 8.319, 5.68], [1.53, 7.924, 8.768], [8.0, 7.351, 5.074], [5.705, 0.952, 9.671], [5.835, 0.018, 8.321], [7.812, 8.657, 11.141], [1.862, 1.843, 8.58], [3.276, 1.653, 5.434], [4.498, 7.656, 8.86], [8.193, 1.822, 9.719], [3.283, 4.896, 8.939], [6.086, 8.749, 18.135], [5.467, 9.423, 16.735], [10.397, 4.303, 10.142], [1.06, 6.369, 8.862], [7.012, 6.582, 7.351], [10.362, 5.862, 9.807], [3.934, 6.487, 5.972], [3.033, 8.116, 9.435], [9.583, 1.3, 7.3], [5.411, 6.386, 5.278], [4.66, 1.943, 6.252], [0.157, 7.94, 5.031], [6.974, 6.236, 5.75], [2.084, 3.297, 11.285], [3.181, 1.757, 9.521], [0.531, 2.961, 10.829], [1.915, 0.639, 7.488], [9.534, 1.0, 5.696], [1.792, 3.168, 7.617], [2.84, 7.321, 5.113], [8.152, 7.243, 8.311], [7.395, 0.229, 7.915], [2.162, 9.77, 5.227], [4.149, 7.168, 7.414], [7.429, 4.682, 5.431], [3.195, 5.057, 6.198], [1.643, 8.293, 5.61], [6.861, 2.126, 11.968], [5.066, 6.481, 9.837], [9.048, 9.944, 5.429], [7.467, 2.858, 7.345], [10.442, 6.699, 11.201], [5.151, 5.457, 14.183], [6.991, 1.191, 10.71], [4.41, 3.12, 7.342], [1.981, 0.748, 5.843], [3.82, 6.128, 13.451], [0.619, 1.859, 9.616], [5.365, 9.023, 8.783], [4.632, 3.698, 10.737], [7.337, 3.072, 5.737], [9.196, 7.953, 7.283], [1.437, 8.235, 7.207], [0.277, 8.34, 11.36], [9.115, 2.221, 15.098], [0.42, 8.428, 20.316], [2.148, 0.478, 23.541], [0.396, 6.877, 23.966], [7.327, 3.194, 20.338], [2.152, 9.725, 21.957], [3.687, 3.478, 15.789], [5.649, 9.732, 21.954], [9.148, 0.479, 23.539], [5.649, 7.205, 22.154], [9.182, 9.786, 19.852], [5.648, 0.482, 23.538], [3.794, 5.957, 16.96], [3.813, 8.676, 20.174], [5.648, 1.955, 22.148], [2.09, 5.018, 16.215], [7.4, 8.319, 22.437], [7.399, 4.437, 23.911], [5.648, 5.732, 23.542], [0.4, 3.064, 22.439], [3.9, 4.436, 23.914], [6.752, 6.251, 16.863], [7.571, 7.247, 18.534], [8.823, 4.038, 15.753], [5.212, 0.54, 17.008], [8.879, 3.72, 17.804], [1.001, 6.712, 16.612], [3.589, 5.768, 11.806], [0.399, 4.434, 23.911], [9.149, 7.2, 22.145], [0.356, 3.614, 20.19], [7.402, 6.879, 23.964], [7.191, 5.638, 19.66], [7.4, 3.069, 22.437], [2.149, 7.198, 22.151], [9.201, 8.595, 18.12], [3.898, 8.317, 22.441], [8.903, 4.344, 19.676], [7.399, 9.687, 23.912], [0.397, 9.684, 23.908], [0.363, 0.441, 19.626], [2.149, 1.948, 22.15], [3.346, 0.847, 19.059], [1.985, 8.762, 18.206], [3.897, 6.877, 23.969], [5.606, 4.347, 19.803], [9.15, 1.951, 22.15], [5.25, 3.484, 17.991], [3.865, 3.326, 20.371], [2.202, 4.357, 19.785], [3.898, 3.068, 22.439], [3.677, 7.396, 18.47], [1.955, 6.229, 19.14], [2.111, 9.963, 19.829], [2.148, 5.728, 23.543], [5.648, 4.483, 21.956], [3.898, 1.628, 23.965], [3.9, 9.686, 23.914], [3.59, 1.942, 17.272], [7.398, 1.629, 23.963], [9.146, 9.728, 21.954], [6.456, 9.254, 15.47], [5.347, 4.651, 16.309], [9.15, 4.477, 21.953], [0.399, 1.626, 23.969], [9.441, 6.154, 18.904], [0.412, 7.405, 18.42], [2.221, 3.507, 17.966], [9.148, 5.73, 23.537], [0.456, 4.004, 15.757], [0.4, 8.314, 22.436], [2.151, 4.476, 21.958], [6.844, 7.141, 14.421], [8.149, 4.338, 12.044], [7.082, 7.621, 12.108], [7.898, 0.588, 19.242], [6.877, 1.274, 14.5], [3.901, 9.455, 11.677], [1.512, 2.409, 13.97], [7.551, 8.454, 20.283], [8.477, 5.474, 14.355], [2.08, 8.599, 15.159], [4.089, 7.725, 13.563], [10.49, 1.723, 17.48], [5.779, 0.118, 19.7], [2.508, 5.643, 14.298], [4.485, 5.953, 19.583], [4.097, 8.579, 16.695], [2.261, 1.041, 16.181]]}, "structure_after_r2SCAN": {"cell_angstrom": [10.5, 10.5, 29.0], "elements": "O O O O Si O O Si O Si O Si O O O O O Si Si O O Si Si Si O Si O O O Si O O O Si Si O O O Si O Si O O Si O Si O O Si O O O O O Si O O O O O O Si O Si Si O O O Si O O Si O O Hf O O O O O Hf O Hf Hf O O O Hf Hf O Hf Hf O O Hf Hf O O O O O O O O O Hf O O Hf Hf O O O O O O O Hf O O O Hf Hf Hf O Hf Hf O O O Hf O O O Hf O O O Hf O Hf O Hf O La Ba O O Ba Ba Ba O O Ba O Ba La O O O O", "tags": "11101010110011101010101001111111010100000111000000000001100111001111000111221212221211212222211111112212122121221211212111211122221221122111212211111111111111111", "positions_angstrom": [[6.278, 3.503, 15.282], [7.723, 8.236, 9.5], [9.957, 2.613, 11.934], [5.884, 2.443, 5.303], [3.451, 2.501, 11.014], [0.564, 1.267, 5.218], [7.071, 10.209, 11.193], [8.22, 1.629, 8.103], [8.916, 6.025, 9.075], [3.948, 5.238, 10.319], [4.979, 0.571, 7.068], [3.121, 4.092, 7.485], [3.764, 1.457, 12.164], [0.514, 8.827, 9.705], [1.278, 8.93, 12.271], [8.508, 2.124, 5.063], [9.198, 8.95, 11.64], [9.2, 8.319, 5.68], [1.487, 7.959, 8.765], [8.0, 7.351, 5.074], [5.672, 1.005, 9.607], [5.835, 0.018, 8.321], [7.691, 8.704, 11.091], [1.862, 1.843, 8.58], [3.276, 1.653, 5.434], [4.448, 7.684, 8.864], [8.17, 1.861, 9.7], [3.222, 4.915, 8.892], [5.54, 8.657, 17.762], [4.891, 9.334, 16.396], [10.439, 4.325, 10.067], [1.051, 6.401, 8.847], [7.012, 6.582, 7.351], [10.371, 5.884, 9.801], [3.934, 6.487, 5.972], [2.985, 8.183, 9.412], [9.583, 1.3, 7.3], [5.411, 6.386, 5.278], [4.66, 1.943, 6.252], [0.157, 7.94, 5.031], [6.974, 6.236, 5.75], [1.974, 3.196, 11.327], [3.16, 1.782, 9.544], [0.44, 2.945, 10.763], [1.915, 0.639, 7.488], [9.534, 1.0, 5.696], [1.792, 3.168, 7.617], [2.84, 7.321, 5.113], [8.152, 7.243, 8.311], [7.395, 0.229, 7.915], [2.162, 9.77, 5.227], [4.149, 7.168, 7.414], [7.429, 4.682, 5.431], [3.195, 5.057, 6.198], [1.643, 8.293, 5.61], [6.691, 2.23, 11.842], [4.968, 6.494, 9.849], [9.048, 9.944, 5.429], [7.467, 2.858, 7.345], [10.431, 6.751, 11.173], [4.629, 5.325, 13.933], [6.935, 1.247, 10.653], [4.41, 3.12, 7.342], [1.981, 0.748, 5.843], [3.344, 6.101, 13.269], [0.581, 1.843, 9.561], [5.341, 9.033, 8.777], [4.504, 3.772, 10.78], [7.337, 3.072, 5.737], [9.196, 7.953, 7.283], [1.437, 8.235, 7.207], [0.171, 8.406, 11.278], [8.527, 2.039, 14.842], [-0.194, 8.291, 19.941], [1.515, 0.354, 23.165], [-0.238, 6.753, 23.59], [6.701, 3.056, 19.957], [1.518, 9.601, 21.581], [3.102, 3.34, 15.443], [5.016, 9.608, 21.578], [8.514, 0.356, 23.163], [5.015, 7.081, 21.778], [8.583, 9.667, 19.485], [5.015, 0.358, 23.162], [3.198, 5.842, 16.605], [3.192, 8.544, 19.803], [5.015, 1.831, 21.772], [1.486, 4.914, 15.884], [6.766, 8.195, 22.061], [6.766, 4.313, 23.534], [5.015, 5.608, 23.166], [-0.233, 2.941, 22.063], [3.266, 4.312, 23.538], [6.145, 6.158, 16.547], [6.976, 7.126, 18.222], [8.296, 3.873, 15.429], [4.634, 0.442, 16.691], [8.348, 3.624, 17.46], [0.355, 6.559, 16.262], [3.186, 5.837, 11.608], [-0.235, 4.311, 23.535], [8.516, 7.076, 21.769], [-0.263, 3.469, 19.824], [6.768, 6.755, 23.588], [6.593, 5.51, 19.336], [6.766, 2.945, 22.061], [1.515, 7.074, 21.775], [8.599, 8.465, 17.752], [3.264, 8.193, 22.065], [8.288, 4.224, 19.34], [6.766, 9.563, 23.536], [-0.236, 9.56, 23.532], [-0.234, 0.298, 19.279], [1.515, 1.824, 21.774], [2.766, 0.727, 18.76], [1.363, 8.633, 17.826], [3.263, 6.754, 23.593], [4.997, 4.229, 19.458], [8.516, 1.827, 21.774], [4.641, 3.337, 17.652], [3.237, 3.224, 19.994], [1.569, 4.232, 19.433], [3.265, 2.944, 22.063], [3.072, 7.275, 18.11], [1.358, 6.093, 18.763], [1.509, 9.825, 19.463], [1.515, 5.604, 23.167], [5.015, 4.359, 21.58], [3.264, 1.504, 23.589], [3.266, 9.562, 23.538], [3.018, 1.838, 17.004], [6.764, 1.505, 23.587], [8.513, 9.604, 21.578], [5.836, 9.194, 15.094], [4.757, 4.525, 15.986], [8.516, 4.354, 21.577], [-0.235, 1.502, 23.593], [8.832, 6.037, 18.592], [-0.204, 7.27, 18.072], [1.613, 3.39, 17.608], [8.515, 5.607, 23.161], [-0.069, 3.83, 15.344], [-0.234, 8.19, 22.06], [1.517, 4.353, 21.582], [6.35, 7.025, 14.221], [7.99, 4.367, 11.774], [6.82, 7.714, 11.976], [7.334, 0.466, 18.826], [6.228, 1.243, 14.232], [3.846, 9.435, 11.709], [1.138, 2.125, 13.804], [6.926, 8.359, 19.919], [8.006, 5.367, 14.07], [1.501, 8.516, 14.934], [3.73, 7.662, 13.444], [9.902, 1.604, 17.175], [5.21, -0.002, 19.347], [1.973, 5.663, 14.013], [3.926, 5.854, 19.188], [3.523, 8.491, 16.384], [1.718, 0.852, 15.949]]}, "run_times": ["melt and quench of 2 cells with the learned potential PET-MAD, 64 runs (161 atoms): 2,527 to 5,559 s each on 4 vCPUs (AMD EPYC, Intel Xeon).", "r²SCAN relaxation, 128 runs (161 atoms): 138 to 1,475 s each on 16 vCPUs (AMD EPYC, Intel Xeon).", "HSE06 single point, 4 runs (161 atoms): 414 to 770 s each on 16 vCPUs (AMD EPYC, Intel Xeon)."]}